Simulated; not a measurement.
{"formula": "Pt3In7", "space_group": "Im-3m", "property": "orbital make-up of the electronic states", "method": {"name": "r²SCAN, with Löwdin's projections of the states", "program": "our DFT code", "known_error": "In our tests on 61 crystals, our DFT code and VASP agreed within 0.05 eV on a centre and 1 point on a share nine times in ten, but another choice of orbitals often changes a share by 10 to 60% of itself, and typically moves a centre by 0.1 eV, or by 0.3 for an early metal's d and 0.7 for a metal's p."}, "notes": ["Our DFT code projects the states on free atoms' orbitals, made orthogonal by Löwdin's method, and our own script averages over energy, so counts and shares are approximate.", "A shell's centre is the mean energy of the middle 80% of its filled states, over all its element's atoms, and its marks are the means around their 10% and 90% points. Its count includes its share of the bonds, so a formally empty shell has one too.", "Energies are from the Fermi level, and states are counted down to −12 eV, or −17 for In 5s and In 5p. A shell may have gaps between its marks, so its centre is a mean and needn't be a level. Weight in a distant band can pull a mark far out, and the centre too.", "Densities of states are of both spins, and are converged to about 5%, except beside narrow peaks and in dips. Those at the Fermi level are averaged over about 0.1 eV, so beside a steep edge they take in its tail.", "The rest of the states lies in shells that aren't named, such as most elements' outer s, or in no orbital, as between the atoms. Most metals' empty p shells aren't projected on, so their neighbours' counts and shares take in part of that weight.", "These states are calculated without spin–orbit coupling, which would split In 5p and Pt 5d."], "values": {"filled_shells": {"Pt 5d": {"electrons_per_atom": 9.0, "centre_eV": -3.6, "lower_mark_eV": -5.3, "upper_mark_eV": -2.0}, "In 5s": {"electrons_per_atom": 1.1, "centre_eV": -5.49, "lower_mark_eV": -8.8, "upper_mark_eV": -1.2}, "In 5p": {"electrons_per_atom": 1.9, "centre_eV": -3.63, "lower_mark_eV": -7.9, "upper_mark_eV": -0.7}}, "states_at_the_fermi_level_per_eV_per_atom": 0.19, "mean_states_per_eV_per_atom_in_ranges_from_the_fermi_level": {"−1.5 to 0 eV": 0.42, "−0.3 to 0 eV": 0.25, "0 to 0.3 eV": 0.19, "0 to 1.5 eV": 0.27}, "shares_at_the_fermi_level_percent": {"In 5p": 62, "In 5s": 18, "Pt 5d": 14, "the rest": 6}, "states_at_the_fermi_level_per_eV_per_atom_of_its_element": {"Pt 5d": 0.09, "In 5s": 0.049, "In 5p": 0.17}}, "structure": {"cell": {"a": 9.506}, "sites": [["Pt", "12e", 0.3455, 0, 0], ["In", "12d", 0.25, 0, 0.5], ["In", "16f", 0.1626, 0.1626, 0.1626]], "relaxed_in": "r²SCAN", "starting_structure": "a measured one from the Crystallography Open Database"}, "ground_state": {"method": "r²SCAN", "program": "our DFT code", "energy_above_hull_meV_per_atom": 11, "magnetic_order": "none"}, "notes_on_the_results": {"notes": ["Within 1.5 eV of the Fermi level the density of states, per eV and atom and averaged over about 0.1 eV, is highest (0.55) at −0.90 eV. Within 1.5 eV of the Fermi level it is lowest (0.17) at +0.30 eV."]}, "run_times": {"this_property": ["Our DFT code, r²SCAN single point with density of states (20 atoms, 6×6×6 k-mesh, 10×10×10 k-mesh for the density of states): 22 s on 16 vCPUs (AMD EPYC)."]}}